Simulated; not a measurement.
{"formula": "CsP", "space_group": "P2_12_12_1", "property": "orbital make-up of the electronic states", "method": {"name": "r²SCAN+rVV10, with Löwdin's projections of the states", "program": "our DFT code", "known_error": "In our tests on 61 crystals, our DFT code and VASP agreed within 0.05 eV on a centre and 1 point on a share nine times in ten, but another choice of orbitals often changes a share by 10 to 60% of itself, and typically moves a centre by 0.1 eV, or by 0.3 for an early metal's d and 0.7 for a metal's p."}, "notes": ["Our DFT code projects the states on free atoms' orbitals, made orthogonal by Löwdin's method, and our own script averages over energy, so counts and shares are approximate.", "A shell's centre is the mean energy of the middle 80% of its filled states, over all its element's atoms, and its marks are the means around their 10% and 90% points. Its count includes its share of the bonds, so a formally empty shell has one too.", "Energies are from the valence-band top, and states are counted down to −17 eV. A shell may have gaps between its marks, so its centre is a mean and needn't be a level. Weight in a distant band can pull a mark far out, and the centre too.", "The shares of the highest filled and the lowest empty state are means over any states that are degenerate with them. Those within 0.3 eV can differ, since a flatter band nearby can outweigh that state.", "The empty d shell of Cs isn't projected on, so the other atoms' shares take in part of that weight.", "These states are calculated without spin–orbit coupling, which would split Cs 5p."], "caution": "Some of these results are doubtful; see the notes after them.", "structure": {"cell": {"a": 6.192, "b": 7.006, "c": 12.554}, "sites": [["Cs", "4a", 0.1132, 0.1295, 0.0878], ["Cs", "4a", 0.1568, 0.3493, 0.7198], ["P", "4a", 0.1091, 0.5979, 0.9743], ["P", "4a", 0.1545, 0.1882, 0.4104]], "relaxed_in": "r²SCAN+rVV10", "starting_structure": "a calculated one from the Alexandria database"}, "values": {"filled_shells": {"Cs 5p": {"electrons_per_atom": 5.9, "centre_eV": -9.96, "lower_mark_eV": -10.6, "upper_mark_eV": -9.4}, "P 3p": {"electrons_per_atom": 4.0, "centre_eV": -2.7, "lower_mark_eV": -8.1, "upper_mark_eV": -0.5}}, "shares_within_0.3_eV_of_the_valence_band_top_percent": {"P 3p": 86, "the rest": 14}, "shares_within_0.3_eV_of_the_conduction_band_bottom_percent": {"P 3p": 31, "the rest": 69}, "shares_of_the_highest_filled_state_percent": {"P 3p": 88, "the rest": 12}, "shares_of_the_lowest_empty_state_percent": {"P 3p": 32, "the rest": 68}}, "ground_state": {"method": "r²SCAN+rVV10", "program": "our DFT code", "energy_above_hull_meV_per_atom": 15, "magnetic_order": "none"}, "notes_on_the_results": {"notes": ["The highest energy at which Cs 5p holds most of the states is −9.13 eV, with no empty range between that and the next filled states.", "The rest of the states lies in shells that aren't named, such as most elements' outer s, or in no orbital, as between the atoms. At the conduction-band bottom it is so large that the named shells are a poor description. Most metals' empty p shells aren't projected on, so their neighbours' counts and shares take in part of that weight.", "The remaining notes are on the crystal's structure and ground state.", "At its size, the gap in r²SCAN+rVV10 is typically 20 to 40% too narrow, by our tests, and can be under half the real one."]}, "run_times": {"this_property": ["Our DFT code, r²SCAN+rVV10 single point with density of states (16 atoms, 48 k-points, 360-point k-mesh for the density of states): 86 s on 16 vCPUs (Intel Xeon)."]}}